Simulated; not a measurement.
{"subject": "Segregation of Ta to the coincidence interface of Ru(0001) with N-terminated wurtzite AlN(000-1)", "series": ["Guests at the coincidence interface of Ru(0001) with N-terminated wurtzite AlN(000-1), in which the guest changes", "Ta at the interfaces of Ru (hcp), in which the other material or the faces that meet changes"], "method": "Plane-wave PAW r²SCAN, at a cutoff of 510 eV, with no spin–orbit coupling, zero-point energy or entropy. The periodic cell has 156 sites and one guest for every 0.76 nm² of the interface, 9.4 Å from its images. Its size is fixed, and its second interface, whose atoms are held, is 15.0 Å away across the Ru. The learned potential PET-MAD proposed forms at the interface from 19 starts. r²SCAN relaxed 3 of those forms, mostly the likeliest to be lowest. The perfect crystal, in a cell of 96 sites, was searched likewise. The starts had the guest both on sites and in holes, and an atom that it replaces goes to the perfect crystal. A guest beside a vacancy wasn't tried, and a large one may lie lower there. Nor was it tried on the sites of the AlN or inside that, where it may lie lower. Relaxations ran to 0.015 eV/Å, looser than the program's default, on 6 k-points with a Gaussian smearing of 0.25 eV. Each energy is a single point on 31 k-points, at a smearing of 0.15 eV, with a search for lower electronic states, extrapolated to no smearing. In those the program solves a few k-points and interpolates to the rest, which isn't its default, and the search's trials take a coarser mesh. The other cells' meshes are about as dense. The other methods are such single points on r²SCAN's lowest structures, scaled to their own volume of Ru: PBEsol (480 eV, lengths × 0.9954) and RPBE (480 eV, lengths × 1.0116). Neighbours are an element's atoms up to 1.25 times as far as its nearest. A segregation energy is a form's energy less that of the guest's lowest form in the perfect crystal, so a negative one means that the interface binds it. Whether the guest would dissolve or precipitate isn't tested.", "known_errors": "In our tests on 6 cases at interfaces, twice the area moved the lowest segregation energy by 0.04 eV on average (8% of the mean size, and at most 0.11 eV), and the change in the work of separation by 0.07 eV on average (8% of the mean size, and at most 0.18 eV). Harder searches on other potentials found a form over 0.05 eV lower, in the bulk or at the interface, in none of 20 random cases, and on the faces in 4 of 20. None of those tests had a compound wire or SiO2. ", "lab_check": "Too few measurements could be compared to pass or fail our segregation energies at interfaces. Against the only one, a loosely measured enthalpy at Al's interface with Al₂O₃, r²SCAN bound the guest too weakly, by 57% of the measured size.", "clean_interface": {"method": "r²SCAN", "surface_cells_of_wire_and_partner": [4, 3], "angle_between_their_shortest_lattice_vectors_deg": 30.0, "wire_strain_percent": 0, "partner_principal_strains_percent": [0.5, 0.5], "wire_thickness_A": 15.0, "partner_thickness_A": 10.3, "wire_atoms_in_a_full_layer": 12, "wire_atoms_added_at_the_interface": 0, "wires_outer_layers": [{"atoms": 12, "spacing_from_the_partners_first_layer_A": 2.09}], "pairs_across_the_interface": {"Ru-Al": {"shortest_A": 2.83, "within_3.2_A": {"pairs_per_nm2": 11.8, "mean_A": 2.83}}, "Ru-N": {"shortest_A": 2.2, "within_2.6_A": {"pairs_per_nm2": 11.8, "mean_A": 2.2}}}, "work_of_separation_J_m2": 3.52, "work_of_parting_one_layer_within_the_wire_J_m2": 5.36, "found_by": "learned potentials' searches over translations and the number of the wire's atoms, with the lowest forms relaxed in r²SCAN. The orientation and termination were chosen, and the interface was kept sharp."}, "in_the_perfect_crystal": [{"form": "in place of Ru", "r²SCAN": {"site_without_the_guest": {"neighbours": "12 Ru at a mean 2.67 Å", "Voronoi_volume_A3": 13.5}, "guest_to_neighbours_A": {"Ru": [2.68, 2.68, 2.68, 2.68, 2.68, 2.68, 2.74, 2.74, 2.74, 2.74, 2.74, 2.74]}, "guest_Voronoi_volume_A3": 14.0, "largest_move_of_the_host_A": 0.03, "guest_Bader_charge_e": 1.4, "guest_Hirshfeld_moment_muB": 0.0}, "PBEsol": {"guest_Hirshfeld_moment_muB": 0.0}, "RPBE": {"guest_Hirshfeld_moment_muB": 0.0}}], "at_the_interface": [{"form": "in place of Ru, 1.1 Å from the plane (the roomiest site)", "such_places_per_nm2": 3.95, "r²SCAN": {"site_without_the_guest": {"neighbours": "9 Ru at a mean 2.65 Å, 3 N at a mean 2.80 Å and 3 Al at a mean 3.23 Å", "Voronoi_volume_A3": 13.7}, "guest_off_that_site_A": 0.54, "guest_to_neighbours_A": {"N": [2.33, 2.33, 2.34], "Ru": [2.6, 2.61, 2.61, 2.9, 2.9, 2.91, 3.0, 3.0, 3.01], "Al": [2.88, 2.89, 2.89]}, "guest_Voronoi_volume_A3": 13.3, "largest_move_of_the_host_A": 0.1, "guest_Bader_charge_e": 1.68, "guest_Hirshfeld_moment_muB": 0.0, "segregation_energy_eV": -1.47}, "PBEsol": {"guest_Hirshfeld_moment_muB": 0.0}, "RPBE": {"guest_Hirshfeld_moment_muB": 0.0}}, {"form": "in place of Ru, 1.0 Å from the plane", "such_places_per_nm2": 11.84, "r²SCAN": {"site_without_the_guest": {"neighbours": "1 N at a mean 2.20 Å, 9 Ru at a mean 2.67 Å and 3 Al at a mean 3.26 Å", "Voronoi_volume_A3": 13.3}, "guest_to_neighbours_A": {"N": [2.07], "Ru": [2.56, 2.66, 2.71, 2.72, 2.76, 2.77, 2.77, 2.87, 2.93], "Al": [2.85, 3.3, 3.34]}, "guest_Voronoi_volume_A3": 13.9, "largest_move_of_the_host_A": 0.15, "guest_Bader_charge_e": 1.55, "guest_Hirshfeld_moment_muB": 0.0, "segregation_energy_eV": -0.55}}, {"form": "in place of Ru, 3.1 Å from the plane (the tightest site)", "such_places_per_nm2": 11.84, "r²SCAN": {"site_without_the_guest": {"neighbours": "12 Ru at a mean 2.65 Å", "Voronoi_volume_A3": 13.2}, "guest_to_neighbours_A": {"Ru": [2.55, 2.56, 2.7, 2.7, 2.7, 2.71, 2.71, 2.71, 2.71, 2.74, 2.74, 2.75]}, "guest_Voronoi_volume_A3": 13.7, "largest_move_of_the_host_A": 0.1, "guest_Bader_charge_e": 1.44, "guest_Hirshfeld_moment_muB": 0.0, "segregation_energy_eV": -0.13}}], "lowest_form": {"segregation_energy_eV": {"r²SCAN": -1.47, "PBEsol": -1.55, "RPBE": -1.29}, "agreement": "The methods agree on the sign. In r²SCAN, PBEsol and RPBE the interface binds the guest. They span 0.26 eV, or 17% of the largest."}, "cohesion": {"method": "The cell is parted between its two materials by 13 Å of vacuum, with a dipole correction, and relaxed. The change in the work of separation is the guest's energy on the faces less that in its lowest form at the interface (Rice and Wang's measure), so a positive one strengthens it and a negative one embrittles it. This is ideal brittle parting, with no plasticity, and it matters only as far as the guest gathers there. r²SCAN relaxed 4 of the potential's forms on the faces. The two materials stay joined at the cell's second interface.", "lab_check": "This sort missed its lab check, of the sign of a guest's effect on adhesion. With the guest in the lowest form that counted on either face, r²SCAN (in some cases r²SCAN+rVV10) had the right sign in 12 of 13 cases where it lowers a measured adhesion, and in 6 of 11 where it raises one (3 of 11 before we found values on oxides' faces unsound, and stopped counting them). With the guest kept on the wire's face those were 9 of 13 and 9 of 11. Most of the measurements are loose, and a bare face can be far more reactive than a real one.", "doubts": ["Some of these results are doubtful; see the notes after them."], "with_the_guest_on_the_face_of_the_wire": {"form": "in place of Ru, 2.0 Å beneath the outermost plane of the face of Ru", "r²SCAN": {"site_without_the_guest": {"neighbours": "12 Ru at a mean 2.65 Å", "Voronoi_volume_A3": 13.2}, "guest_to_neighbours_A": {"Ru": [2.59, 2.59, 2.59, 2.72, 2.72, 2.72, 2.73, 2.73, 2.73, 2.73, 2.73, 2.73]}, "guest_Voronoi_volume_A3": 13.8, "largest_move_of_the_host_A": 0.06, "guest_Bader_charge_e": 1.46, "guest_Hirshfeld_moment_muB": 0.0, "change_in_work_function_eV": -0.08, "segregation_energy_eV": -0.39}, "PBEsol": {"guest_Hirshfeld_moment_muB": 0.0}, "RPBE": {"guest_Hirshfeld_moment_muB": 0.0}, "change_in_work_of_separation_eV_per_guest": {"r²SCAN": 1.08, "PBEsol": 1.2, "RPBE": 0.95}, "at_this_coverage": {"r²SCAN": {"J_m2": 0.23, "percent_of_the_clean_work": 6.5}}, "agreement": "The methods agree on the sign. In r²SCAN, PBEsol and RPBE it raises the work of this parting, which isn't the easiest. They span 0.25 eV, or 21% of the largest."}, "with_the_guest_on_the_face_of_the_other_material": {"form": "added, 1.1 Å beyond the outermost plane of the face of AlN", "r²SCAN": {"guest_to_neighbours_A": {"N": [1.9, 1.9, 1.9]}, "largest_move_of_the_host_A": 0.36, "guest_Bader_charge_e": 2.09, "guest_Hirshfeld_moment_muB": 0.4, "change_in_work_function_eV": -0.72, "segregation_energy_eV": -2.78}, "PBEsol": {"guest_Hirshfeld_moment_muB": 0.21}, "RPBE": {"guest_Hirshfeld_moment_muB": 0.35}, "change_in_work_of_separation_eV_per_guest": {"r²SCAN": -1.31, "PBEsol": -2.38, "RPBE": -1.91}, "at_this_coverage": {"r²SCAN": {"J_m2": -0.28, "percent_of_the_clean_work": -7.8}}, "agreement": "The methods agree on the sign. In r²SCAN, PBEsol and RPBE it lowers the work of separation of the interface. They span 1.07 eV, or 45% of the largest."}, "notes_on_the_results": {"doubts": ["In r²SCAN, PBEsol and RPBE, on the faces, the cell without the guest is magnetic, and the guest can change its moments."]}}, "structure": {"about": "The lowest form at the interface, relaxed in r²SCAN, in Å, from the guest outwards. The interface is normal to z.", "cell": [[8.113, 4.684, 0.0], [-8.113, 4.684, 0.0], [0.0, 0.0, 25.293]], "atoms": "Ta 0.00 0.00 0.00; N 0.86 1.50 1.57; N -1.73 -0.01 1.57; N 0.87 -1.50 1.57; Ru -2.55 -0.01 -0.53; Ru 1.27 2.21 -0.53; Ru 1.29 -2.21 -0.53; Al -0.93 1.60 2.21; Al 1.86 0.00 2.21; Al -0.93 -1.61 2.21; Ru -1.42 2.48 -0.50; Ru -1.44 -2.48 -0.50; Ru 2.86 -0.02 -0.50; Ru -1.31 0.80 -2.58; Ru 1.36 0.74 -2.58; Ru -0.03 -1.55 -2.58; N -1.79 3.11 1.60; N 3.60 -0.01 1.60; N -1.80 -3.12 1.60; Ru 0.00 3.11 -2.55; Ru -2.69 -1.56 -2.55; Ru 2.70 -1.56 -2.55; Al 1.80 3.11 2.09; Al -3.59 0.00 2.09; Al 1.79 -3.12 2.09; N -0.90 1.55 4.08; N 1.80 0.00 4.08; N -0.90 -1.56 4.08; Ru 0.00 0.00 -4.67; Ru -4.13 2.21 -0.50; Ru -4.13 -2.21 -0.50; Ru -4.03 0.76 -2.57; Ru 2.68 3.11 -2.57; Ru 1.36 -3.88 -2.57; Ru 4.07 0.81 -2.57; Al 0.91 1.56 4.65; Al -1.81 0.00 4.65; Al 0.91 -1.57 4.65; N -4.49 -1.59 1.58; N -4.50 1.58 1.58; Al 4.51 1.55 2.14; Al 4.51 -1.56 2.14; N 1.80 3.11 4.01; N -3.60 0.00 4.01; N 1.80 -3.12 4.01; Ru -2.69 -0.01 -4.69; Ru 1.35 2.33 -4.69; Ru 1.35 -2.34 -4.69; Ru -1.35 2.35 -4.69; Ru -1.36 -2.36 -4.69; Ru 2.72 -0.01 -4.69; Ru -5.41 0.00 -0.56; Ru 5.41 0.00 -0.55; Al -1.81 3.13 4.64; Al 3.62 0.00 4.64; Al -1.81 -3.14 4.64; Ru 5.38 -1.58 -2.57; N 4.51 1.55 4.05; N 4.51 -1.56 4.05; Ru 0.01 4.68 -4.68; Ru -4.05 -2.34 -4.68; Ru -4.06 2.33 -4.68; Al -4.51 1.56 4.60; Al -4.51 -1.57 4.60; N 0.90 1.56 6.53; N -1.80 0.00 6.53; N 0.90 -1.57 6.53; Ru 1.35 0.78 -6.83; Ru -1.35 0.78 -6.83; Ru 0.00 -1.57 -6.83; Ru 5.41 0.00 -4.68; Ru -5.41 0.00 -4.69; Ru 6.79 0.75 -2.57; Al -0.90 1.56 7.12; Al 1.81 0.00 7.12; Al -0.90 -1.57 7.12; N -7.24 -0.01 1.58; N -1.80 3.12 6.53; N 3.61 0.00 6.53; N -1.80 -3.13 6.53; Ru 0.00 3.12 -6.82; Ru -2.70 -1.57 -6.82; Ru 2.71 -1.57 -6.82; Al 7.20 0.00 2.14; Ru -7.96 -0.01 -0.50; Al 1.81 3.12 7.11; Al -3.61 0.00 7.11; Al 1.81 -3.13 7.11; Ru -2.70 3.12 -6.83; Ru 2.71 3.12 -6.83; Ru -4.06 0.78 -6.83; Ru 4.06 0.78 -6.83; N -4.51 1.55 6.51; N -4.51 -1.56 6.51; N 7.21 0.00 4.05; Al -7.21 0.00 4.60; Al 4.51 1.56 7.11; Al 4.51 -1.57 7.11; Ru 0.00 0.00 -8.95; N -0.90 1.56 9.01; N 1.81 0.00 9.01; N -0.90 -1.57 9.01; Ru -1.35 2.33 -8.97; Ru -1.34 -2.34 -8.97; Ru 2.70 0.00 -8.97; Ru 1.36 2.34 -8.97; Ru -2.71 0.00 -8.97; Ru 1.36 -2.35 -8.97; Ru -6.76 0.77 -6.83; Ru 6.76 0.77 -6.83; N 1.80 3.11 9.01; N -3.60 0.00 9.01; N 1.80 -3.12 9.01; N -7.21 0.00 6.51; Al 0.89 1.54 9.63; Al -1.78 -0.01 9.63; Al 0.89 -1.55 9.63; Ru -4.05 2.35 -8.97; Ru -0.01 4.68 -8.97; Ru 4.06 2.33 -8.97; Al 7.22 0.00 7.11; N 4.51 1.56 9.01; N 4.51 -1.57 9.01; Al -1.81 3.14 9.63; Al 3.63 -0.01 9.63; Al -1.81 -3.14 9.63; Ru -5.41 0.00 -8.97; Ru 5.41 0.00 -8.97; Al -4.52 1.54 9.63; Al -4.52 -1.55 9.63; Ru -1.36 0.75 -11.09; Ru 1.34 0.79 -11.09; Ru 0.02 -1.56 -11.09; Ru 0.00 3.12 -11.08; Ru -2.70 -1.57 -11.08; Ru 2.71 -1.57 -11.08; N 7.22 0.00 9.01; Ru -2.68 3.12 -11.09; Ru 4.05 0.76 -11.08; Ru -1.36 -3.89 -11.08; Ru -4.07 0.79 -11.08; Al -7.19 -0.01 9.63; Ru 0.00 0.00 12.10; Ru -5.38 -1.56 -11.08; Ru -1.34 2.34 12.13; Ru 2.70 -0.01 12.13; Ru -1.35 -2.34 12.13; Ru 1.35 2.35 12.13; Ru -2.71 -0.01 12.13; Ru 1.36 -2.35 12.13; Ru -0.01 4.67 12.13; Ru -4.04 -2.35 12.13; Ru 4.05 -2.34 12.13; Ru -6.77 0.75 -11.08; Ru -5.41 0.00 12.10; Ru 5.41 0.00 12.10"}, "run_times": ["relaxations with the learned potential PET-MAD, which propose the guest's sites, 3 runs (96 to 156 atoms): 170 to 346 s each on 16 vCPUs (AMD EPYC, Intel Xeon).", "r²SCAN relaxation, 9 runs (96 to 156 atoms): 80 to 869 s each on 8 vCPUs (AMD EPYC, Intel Xeon).", "r²SCAN single point, with a search for lower electronic states, in the DFT code, 2 runs (96 atoms): 664 to 991 s each on 8 vCPUs (AMD EPYC).", "PBEsol stresses of the perfect crystal, for its lattice, in the DFT code (2 atoms): 13 s on 16 vCPUs (AMD EPYC).", "PBEsol single point, with a search for lower electronic states, in the DFT code, 2 runs (96 atoms): 512 to 578 s each on 8 vCPUs (AMD EPYC).", "RPBE stresses of the perfect crystal, for its lattice, in the DFT code (2 atoms): 13 s on 16 vCPUs (AMD EPYC).", "RPBE single point, with a search for lower electronic states, in the DFT code, 2 runs (96 atoms): 588 to 946 s each on 8 vCPUs (AMD EPYC, Intel Xeon).", "r²SCAN single point, with a search for lower electronic states, in the DFT code, 4 runs (156 atoms): 740 to 1,490 s each on 16 vCPUs (AMD EPYC, Intel Xeon).", "PBEsol single point, with a search for lower electronic states, in the DFT code, 2 runs (156 atoms): 506 to 515 s each on 16 vCPUs (AMD EPYC).", "RPBE single point, with a search for lower electronic states, in the DFT code, 2 runs (156 atoms): 441 to 743 s each on 16 vCPUs (AMD EPYC, AMD EPYC 9755).", "r²SCAN relaxation, 4 runs (156 to 157 atoms): 1,067 to 3,375 s each on 16 vCPUs (AMD EPYC, Intel Xeon).", "r²SCAN relaxation, 2 runs (156 atoms): 38 to 84 s each on one H100.", "r²SCAN single point, with a search for lower electronic states, in the DFT code (156 atoms): 125 s on one H200.", "r²SCAN single point, with a search for lower electronic states, in the DFT code, 3 runs (156 to 157 atoms): 146 to 159 s each on one H100.", "PBEsol single point, with a search for lower electronic states, in the DFT code, 3 runs (156 to 157 atoms): 63 to 118 s each on one H100.", "PBEsol single point, with a search for lower electronic states, in the DFT code (156 atoms): 87 s on one H200.", "RPBE single point, with a search for lower electronic states, in the DFT code, 3 runs (156 to 157 atoms): 67 to 127 s each on one H100.", "RPBE single point, with a search for lower electronic states, in the DFT code (156 atoms): 95 s on one H200."]}